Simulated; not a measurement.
{"material": "amorphous Si₄₈B₂₉H₂₃ at 2.258 g/cm³", "nominal_atomic_percent": {"B": 29.0, "H": 23.0, "Si": 48.0}, "how_its_cells_were_made": "Learned potentials (NEPs) cooled 6 melts of about 119 atoms (starting temperature 2100 to 2400 K) at 4.6 to 5.3 K/ps, at the stated density. Of several coolings of each, the amorphous one of lowest energy was annealed by the learned potential PET-MAD. The amorphous ones were 6 from NEP89. VASP, in r²SCAN+rVV10 without spin, then relaxed each glass's atoms at 0 K. Springs hindered gas molecules from forming while it was hot. The density is an input. So fast a quench leaves far more dangling bonds than a real film has, and the composition may really crystallise or unmix.", "cells": 6, "density": {"method": "It's an input.", "g_per_cm3": 2.26}, "pressure": {"method": "The static pressure at that density, in r²SCAN+rVV10 by our DFT code.", "known_error": "It was within 1.5 GPa of VASP's in 19 films. It depends on the quench, and isn't a prediction of a deposited film's stress.", "gpa": 4.6}, "thermal_conductivity": {"method": "Calculated by the harmonic theory of Allen and Feldman, in r²SCAN+rVV10 without spin, by our plane-wave PAW DFT code. That relaxed each cell's atoms again at its volume, to 0.003 eV/Å, and found its force constants by perturbation theory, at 500 eV and the k-point (¼, ¼, ¼). They were interpolated to 4×4×4 wavevectors, with the long-ranged forces of the Born charges. Those forces are left out in cells 1, 3, 4, 5 and 6, where the filled and empty levels at that k-point, which may be a defect's, lie within 0.5 eV, and the levels there are smeared by 0.05 eV. A mode's diffusivity sums its couplings to the others by the heat flux, and we gave that sum's delta function a Gaussian's standard deviation of 1.3 to 1.4 meV, which is four spacings of the lower half of the modes. The modes have Bose–Einstein statistics, and the structure is frozen at every temperature. Anharmonicity, the long free paths of sound waves, any electrons' heat and a film's interfaces are left out.", "known_error": "It failed its check, and can read far too low. For 17 films of silicon nitride, silicon and carbon at room temperature, it gave a median 0.7 of the measured value, and 0.4 to 1.0 for eight in ten. It told them apart no better than one constant does. Hydrogenated silicon came out at a third of the measured value, and a bulk diamond-like carbon at under a tenth. Three carbon films read 0.8 to 1.5 at room temperature, and 0.4 to 0.9 at 100 K.", "numerical_tests": "In tests on ten networks' cells, more k-points moved the value at 300 K by 1% or less, and the Born charges' forces by up to 3%. Twice the atoms raised silicon's by 11%. VASP's force constants, with our own sum, agreed within about 1% in one cell.", "cautions": ["Some of these results are doubtful; see the notes after them."], "at_300_k_w_per_m_k": 0.601, "its_standard_error_over_the_cells": 0.01, "by_cell_at_300_k_w_per_m_k": {"1": 0.648, "2": 0.582, "3": 0.617, "4": 0.572, "5": 0.589, "6": 0.6}, "thermal_diffusivity_at_300_k_mm2_per_s": 0.306, "by_temperature_w_per_m_k": {"100 K": 0.357, "150 K": 0.467, "200 K": 0.533, "250 K": 0.574, "300 K": 0.601, "400 K": 0.633, "500 K": 0.651, "600 K": 0.661}, "notes_on_the_results": {"cautions": ["In every cell, halving or doubling the Gaussian changes the value at 100 K by 10 to 16%."]}}, "minimum_thermal_conductivity": {"method": "Cahill and Pohl's formula, for comparison, with the speeds of sound from Voigt's averages of VASP's r²SCAN+rVV10 elastic constants. For those a learned potential proposed how the ions follow a strain.", "known_error": "For 17 films, the value at 300 K was a median 0.75 of the measured one, and 0.55 to 1.5 for eight in ten. It told them apart no better than one constant does.", "longitudinal_and_transverse_speeds_km_per_s": [8.16, 4.55], "at_300_k_w_per_m_k": 1.4, "at_high_temperature_w_per_m_k": 1.8}, "thermodynamics": {"method": "Our harmonic sums over the same r²SCAN+rVV10 modes of our DFT code, at constant volume.", "known_error": "They weren't checked against measurements. They leave out anharmonicity, expansion, the glass transition and the configurational entropy.", "heat_capacity_j_per_g_k": {"100 K": 0.291, "150 K": 0.469, "200 K": 0.627, "250 K": 0.761, "300 K": 0.87, "400 K": 1.03, "500 K": 1.13, "600 K": 1.2}, "vibrational_entropy_at_300_k_j_per_k_and_mole_of_atoms": 13.2, "zero_point_energy_mev_per_atom": 121.0}, "vibrations": {"method": "Our sums over the same harmonic r²SCAN+rVV10 modes and Allen–Feldman diffusivities of our DFT code, with the cells pooled. A participation ratio is 1 where all atoms share a mode's energy equally.", "known_error": "They weren't checked against measurements. In four cells of various glasses, VASP's wavenumbers agreed within about 5 cm⁻¹ (root mean square). So small a cell describes the lowest band poorly, and overstates a localised mode's participation ratio.", "columns": ["per cent of the modes", "their mean diffusivity in mm²/s", "per cent of the conductivity at 300 K", "their mean participation ratio at Γ", "per cent of the infrared intensity at Γ, by the Born charges of cell 2"], "by_wavenumber_per_cm": {"0 to 200": [18.5, 0.615, 61.3, 0.34, 4.8], "200 to 400": [18.9, 0.318, 28.3, 0.3, 6.7], "400 to 600": [23.5, 0.102, 9.0, 0.2, 9.1], "600 to 800": [13.9, 0.025, 0.8, 0.13, 11.9], "800 to 1000": [14.0, 0.025, 0.5, 0.11, 2.5], "1000 to 1200": [3.4, 0.011, 0.0, 0.09, 1.8], "1200 to 1400": [0.1, 0.0, 0.0, 0.01, 0.0], "1400 to 1600": [0.1, 0.0, 0.0, 0.01, 0.0], "1800 to 2000": [0.1, 0.001, 0.0, 0.01, 7.5], "2000 to 2200": [0.9, 0.001, 0.0, 0.01, 22.4], "2200 to 2400": [0.9, 0.001, 0.0, 0.01, 8.2], "2400 to 2600": [2.7, 0.003, 0.0, 0.01, 18.2], "2600 to 2800": [2.8, 0.003, 0.0, 0.01, 6.9], "2800 to 3000": [0.1, 0.0, 0.0, 0.01, 0.0]}}, "run_times": ["r²SCAN+rVV10 relaxation, perturbation theory and Allen–Feldman sums in our DFT code, 5 runs (119 to 120 atoms): 550 to 722 s each on 16 vCPUs (AMD EPYC).", "r²SCAN+rVV10 relaxation, perturbation theory with a field and Allen–Feldman sums in our DFT code (119 atoms): 855 s on 16 vCPUs (AMD EPYC)."]}